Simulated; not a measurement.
{"title": "Dissociative adsorption, on bare Ta(110): MoF₆ dissociates at its bond to F", "sort": "dissociative adsorption", "process": "Steps of this sort occur in chemical vapour and atomic layer deposition. These molecules and this surface are one of many combinations that were calculated for comparison, and need not be a working process.", "equation": "MoF₆ → MoF₅* + F*", "notation": "A star marks what is bound to the surface.", "surface": "bare Ta(110)", "molecules": ["MoF₆, molybdenum hexafluoride"], "series": [{"series": "on several surfaces: MoF₆ dissociates at its bond to F", "what_changes": "the surface", "here": "bare Ta(110)"}, {"series": "on bare Ta(110): MF₆ dissociates at its bond to F", "what_changes": "the central atom M", "here": "Mo"}, {"series": "on bare Ta(110): MoL₆ dissociates at its bond to L", "what_changes": "the ligand L", "here": "F"}], "method": {"slab": "The slab was cut from the bulk crystal, with 4 atomic layers. The lowest 2 are held at the bulk's places. The cell has r²SCAN+rVV10's own lattice constants. For this record DFT relaxed all but the 32 held atoms of the slab's 64 (Ta₆₄), in a periodic cell of 11.41 by 11.41 Å at 109° (1.23 nm²) that is 27.5 Å high.", "dft": "Plane-wave PAW DFT in our DFT code, with a cutoff of 570 eV (around which the plane waves fade out), a 3×3 mesh of k-points shifted from Γ by 0.5 and 0.5 of a step, Gaussian smearing of 0.2 eV and a dipole correction. Each gas is one molecule in a box, at the same cutoff. Structures were converged on r²SCAN+rVV10's own forces, to 0.03 eV/Å unless a doubt says otherwise, by our optimiser, in which a learned potential only chooses the next point. Each energy is then a single point with a search for lower electronic states, magnetic ones included. The values in rev-vdW-DF2 and RPBE are such single points on r²SCAN+rVV10's structures, and not those methods' own minima or saddles. RPBE has no dispersion term, so can put a state that dispersion binds, as it does a large adsorbed molecule, far too high.", "search": "Paths were searched with the potential PET-MAD (PET-MAD-S 1.6, learned from r²SCAN without spin), with D3(BJ) added. From 8 choices of reacting atoms it relaxed 228 poses with the bonds half made, tried to climb from 44 of them to saddles, and drove the bonds from 20 other starts, and found 11 paths, repeats included. The choices were of these sorts: over one Ta atom; with the molecule's Mo brought to a Ta atom bonded to ten Ta, and its F to a Ta atom bonded to ten Ta; with only the ligand brought to a Ta atom bonded to ten Ta. A second learned potential made 145 further searches for saddles and relaxed 200 poses of the adsorbed gas. The path that is given began as the second potential's proposal. 5 of the lowest paths were then tried in DFT. The record gives one that runs downhill from the gas if there is one, and otherwise the lowest, preferring those without side reactions. Each saddle has a negative curvature in DFT, and was followed down on both sides. A lower path, or another reaction altogether, may exist. Any barrier between the gas and the path's start wasn't searched for in DFT. For the product, DFT also began from a like step's form, with this step's elements put in and relaxed on a learned potential.", "zero_point_terms": "They are harmonic, from the vibrations of 8 atoms at and around the reacting bonds, with all the others held. Each is for r²SCAN+rVV10's own states, and needn't suit a method whose value is between others.", "warnings": "The optimiser's points go through the program's interface for dynamics, which can warn of a trajectory's energy whenever the search jumps to an unrelated structure. A real change of electronic state at a given structure shows against its single point, and is then listed as a doubt."}, "known_errors": ["This sort of step missed our check against measurements. Against 10 barriers from the gas to the dissociation of H₂, CH₄ and NH₃ on elemental metals, derived from experiments, r²SCAN+rVV10 was off by 0.34 eV on average (55% of their mean size), and too low in 9. Of 24 differences over 0.3 eV between those cases, r²SCAN+rVV10 had the right sign in 24, and was off by 0.26 eV (35%) on average. Most of the references are for a rigid face, where ours relaxes. That of H₂ on Ru is on the way in from the gas, where ours is a later saddle. No precursor was checked.", "In 97 random steps of this kind, searched with one potential, a second search with twice the tries found a path more than 0.1 eV lower, or one with no barrier, in 16, where barriers averaged 0.9 eV. Three slower ones hadn't ended, and neither search can find a mechanism that wasn't among its routes.", "On our structures, mostly of non-metals, VASP's single points repeated 133 of r²SCAN+rVV10's barriers to 0.008 eV on average (1% of their mean size), and 159 reaction energies to 0.012 eV (1%). A finer k-mesh moved such values by under 0.01 eV on average (under 1%), and by 0.17 eV at most.", "Energies are electronic ones, extrapolated to no smearing, with no zero-point, thermal or entropy terms and no spin–orbit coupling. They hold for this slab and coverage, and the slab's size wasn't varied for this case."], "doubts": ["Some of these results are doubtful; see the notes after them."], "reacting_bonds": {"site_and_mechanism": "with only the ligand brought to a Ta atom bonded to ten Ta", "bonds_to_break": ["Mo65–F67"], "pairs_that_the_search_drew_together": ["F67–Ta50"]}, "outcome": "One saddle was found on the path.", "values": [{"quantity": "barrier, with further reactions", "definition": "The energy of the saddle less that of intermediate 1. It isn't that of the equation as written, since other bonds have changed too (in intermediate 1, Ta49–Mo65, Ta50–Mo65, Ta52–F68, Ta53–Mo65, Ta54–Mo65, Ta58–F69, Ta59–F69, Ta63–F68 and 2 more formed, and Mo65–F68 and Mo65–F69 parted).", "eV": null, "withheld_because": ["The single point of the saddle, whose energy is the one used, lies 0.65 eV below the run that made its structure, so the two are probably in different electronic states."]}, {"quantity": "saddle's energy from the gas", "definition": "The energy of the saddle less that of the reactants apart. It's negative where the saddle lies below the gas's level.", "eV": null, "withheld_because": ["The single point of the saddle, whose energy is the one used, lies 0.65 eV below the run that made its structure, so the two are probably in different electronic states."]}, {"quantity": "reverse barrier", "definition": "The energy of the saddle less that of the path's end.", "eV": null, "withheld_because": ["The single point of the saddle, whose energy is the one used, lies 0.65 eV below the run that made its structure, so the two are probably in different electronic states."]}, {"quantity": "adsorption energy", "definition": "The energy of the path's start less that of the reactants apart. It's negative where the gas binds, before it reacts. Only places near the reacting sites were searched.", "eV": {"r²SCAN+rVV10": -4.0, "rev-vdW-DF2": -3.05, "RPBE": -2.38}, "agreement": "The slab's 2 methods with dispersion agree on the sign, and span 0.95 eV, or 24% of r²SCAN+rVV10's value. RPBE, without dispersion, has the same sign as r²SCAN+rVV10.", "zero_point_term_to_add_eV": {"r²SCAN+rVV10": -0.03}}, {"quantity": "reaction energy", "definition": "The energy of the path's end less that of the reactants apart. It's negative where the step releases energy. The product is the minimum in which this path ends, and may not be the lowest.", "eV": {"r²SCAN+rVV10": -4.22, "rev-vdW-DF2": -3.09, "RPBE": -2.43}, "agreement": "The slab's 2 methods with dispersion agree on the sign, and span 1.13 eV, or 27% of r²SCAN+rVV10's value. RPBE, without dispersion, has the same sign as r²SCAN+rVV10.", "zero_point_term_to_add_eV": {"r²SCAN+rVV10": -0.05}}, {"quantity": "reaction energy to the lowest product found", "definition": "The same equation's energy, to the lowest product found, which DFT relaxed from a form that this or a like step had reached. This case's series take this value. In it F67 is bonded to Ta61 and Ta62.", "eV": {"r²SCAN+rVV10": -6.74, "rev-vdW-DF2": -5.68, "RPBE": -4.39}, "agreement": "The slab's 2 methods with dispersion agree on the sign, and span 1.06 eV, or 16% of r²SCAN+rVV10's value. RPBE, without dispersion, has the same sign as r²SCAN+rVV10."}], "notes": ["Where two minima follow each other on the path, the saddle between them wasn't located. They can differ in conformation or in bonding.", "In the potential, 6 of the 11 paths that were found reached the product with no saddle.", "No rate is given, since the barrier or the vibrations that were calculated don't support one."], "states": {"about": "All of these are r²SCAN+rVV10's, unless a key names another method. An atom's number is its place in the cell, and a bonded neighbour is any atom within about 1.3 times the sum of the covalent radii, which at a saddle can be a mere contact. Energies count from the surface before the step, with any arriving gas far away. An imaginary wavenumber is from DFT's curvature along a direction that the optimiser's model gave, so its size is a lower limit. Atoms' moments are Hirshfeld's. Where a molecule has no bound empty level, its LUMO is a state of its box. A d band's centre is taken from 10 eV below the Fermi level to 5 eV above. The dipole is the whole cell's, and is positive where its positive end is on top.", "in_order": [{"state": "the surface before the step", "is": "a minimum", "bonded_neighbours_Å": {"Ta50": "10 Ta at 2.78 to 3.30"}, "bader_charges_e": {"Ta50": -0.13}, "work_function_eV": 4.98, "d_band_centres_from_the_fermi_level_eV": {"Ta50": 0.65}, "dipole_e_Å": 0.04}, {"state": "the arriving gas", "is": "a molecule of MoF₆", "lengths_Å": {"Mo65–F67": 1.83}, "bonded_neighbours_Å": {"Mo65": "F70 1.83, F71 1.83, F67 1.83, F69 1.83, F68 1.83, F66 1.83", "F67": "Mo65 1.83"}, "bader_charges_e": {"Mo65": 3.25, "F67": -0.54}, "homo_lumo_gap_eV": {"r²SCAN+rVV10": 4.87}}, {"state": "the path's start", "is": "a minimum", "energy_eV": -4.0, "lengths_Å": {"Mo65–F67": 2.05, "F67–Ta50": 2.05}, "bonded_neighbours_Å": {"Ta50": "F67 2.05, 10 Ta at 2.81 to 3.33", "Mo65": "F66 1.84, F71 1.86, F70 1.86, F67 2.05, F68 2.13, F69 2.13", "F67": "Mo65 2.05, Ta50 2.05"}, "bader_charges_e": {"Ta50": 0.37, "Mo65": 2.54, "F67": -0.74, "sum over the atoms from the gas": -1.51}, "moments_muB": {"cell": 1.82, "Ta50": 0.0, "Mo65": 1.54, "F67": 0.02}, "work_function_eV": 5.74, "dipole_e_Å": -0.48, "other_bonds_since_the_reactants": "Ta49–F68 and Ta54–F69 formed"}, {"state": "intermediate 1", "is": "a minimum", "energy_eV": -8.47, "lengths_Å": {"Mo65–F67": 2.07, "F67–Ta50": 2.07}, "bonded_neighbours_Å": {"Ta50": "F67 2.07, 10 Ta at 2.81 to 3.48, Mo65 2.92", "Mo65": "F66 2.05, F71 2.06, F70 2.06, F67 2.07, Ta49 2.59, Ta54 2.60, Ta50 2.92, Ta53 2.93", "F67": "Mo65 2.07, Ta50 2.07"}, "bader_charges_e": {"Ta50": 0.44, "Mo65": 0.98, "F67": -0.73, "sum over the atoms from the gas": -3.52}, "moments_muB": {"cell": 0.54, "Ta50": -0.02, "Mo65": 0.52, "F67": 0.02}, "work_function_eV": 4.58, "dipole_e_Å": 0.29, "other_bonds_since_the_reactants": "Ta49–Mo65, Ta49–F70, Ta50–Mo65, Ta52–F68, Ta53–Mo65, Ta53–F66, Ta54–Mo65, Ta54–F71 and 5 more formed, and Mo65–F68 and Mo65–F69 parted"}, {"state": "the saddle", "is": "a saddle", "lengths_Å": {"Mo65–F67": 2.7, "F67–Ta50": 1.93}, "imaginary_wavenumber_per_cm": 90, "bonded_neighbours_Å": {"Ta50": "F67 1.93, 10 Ta at 2.84 to 3.41", "Mo65": "F70 1.83, F71 1.83, F68 2.01, F69 2.03, F66 2.15", "F67": "Ta50 1.93"}, "bader_charges_e": {"Ta50": 0.54, "Mo65": 2.29, "F67": -0.72, "sum over the atoms from the gas": -1.86}, "moments_muB": {"cell": 2.4, "Ta50": 0.0, "Mo65": 2.08, "F67": 0.02}, "work_function_eV": 5.11, "dipole_e_Å": -0.06, "other_bonds_since_the_reactants": "Ta49–F68, Ta53–F66 and Ta54–F69 formed"}, {"state": "the path's end", "is": "a minimum", "energy_eV": -4.22, "lengths_Å": {"Mo65–F67": 3.25, "F67–Ta50": 1.9}, "bonded_neighbours_Å": {"Ta50": "F67 1.90, 10 Ta at 2.85 to 3.42", "Mo65": "F71 1.87, F70 1.87, F66 2.03, F68 2.12, F69 2.12", "F67": "Ta50 1.90"}, "bader_charges_e": {"Ta50": 0.59, "Mo65": 2.19, "F67": -0.7, "sum over the atoms from the gas": -2.01}, "moments_muB": {"cell": 2.63, "Ta50": 0.0, "Mo65": 2.3, "F67": 0.01}, "work_function_eV": 5.58, "dipole_e_Å": -0.38, "other_bonds_since_the_reactants": "Ta49–F68, Ta53–F66 and Ta54–F69 formed"}]}, "structures": {"about": "Positions in Å of the reacting groups and the atoms that hold them, with the vacuum along +z. The slab is periodic in its plane, so two bonded atoms may be printed a cell apart. The minima and saddles are r²SCAN+rVV10's.", "the path's start": "Ta49 3.72 5.24 13.12; Ta50 2.80 8.11 13.07; Ta53 6.68 5.36 12.83; Ta54 5.80 8.19 13.12; Mo65 4.22 7.10 16.53; F66 5.66 6.08 17.05; F67 3.01 7.95 15.11; F68 3.96 5.55 15.09; F69 5.60 7.85 15.09; F70 2.77 6.51 17.54; F71 4.30 8.65 17.55", "the saddle": "Ta49 3.72 5.25 13.03; Ta50 2.83 8.09 13.18; Ta53 6.70 5.35 13.12; Ta54 5.79 8.19 13.05; Mo65 4.99 6.54 16.43; F66 6.35 5.52 15.10; F67 3.10 7.90 15.08; F68 3.91 5.50 15.07; F69 5.66 7.91 15.08; F70 5.42 5.10 17.47; F71 4.40 7.92 17.47", "the path's end": "Ta49 3.74 5.27 13.08; Ta50 2.82 8.09 13.19; Ta53 6.72 5.33 13.09; Ta54 5.78 8.17 13.09; Mo65 5.29 6.35 16.50; F66 6.53 5.47 15.15; F67 2.90 8.03 15.09; F68 3.98 5.50 15.07; F69 5.64 7.87 15.07; F70 4.72 5.02 17.70; F71 6.20 7.40 17.75"}, "notes_on_the_results": {"doubts": ["Off the path, the search met a minimum at -4.28 eV in r²SCAN+rVV10, in which bonds have already changed (Ta50–F70 and Ta54–F70 formed, and Mo65–F67 and Mo65–F70 lengthened by over a fifth). So there may be an easier way, and no value counts from it.", "By intermediate 1, Ta49–Mo65, Ta50–Mo65, Ta52–F68, Ta53–Mo65, Ta54–Mo65, Ta58–F69, Ta59–F69, Ta63–F68 and 2 more formed, and Mo65–F68 and Mo65–F69 parted too. The equation doesn't show that, and the energies include it.", "A lower electronic state turned up at the path's start, intermediate 1 and the path's end, and was relaxed there. The path itself was followed in a higher one.", "Another proposed path, which might be lower, came to nothing in DFT. It reacted in another way first.", "One of the potential's lowest adsorbed complexes reacted as DFT relaxed it, by this step or another, so there may be a way with no barrier, or a deeper well before the saddle."]}, "run_times": ["search for the step's paths with the learned potential PET-MAD and D3(BJ) (71 atoms): 2,875 s on 16 vCPUs (AMD EPYC).", "first guesses at the step's saddles with the learned potential PET-MAD and D3(BJ) (71 atoms): 199 s on 16 vCPUs (Intel Xeon).", "searches for saddles and their ends with a learned potential, and not DFT, 3 runs (71 atoms): 17 to 333 s each on one shared H100.", "turning groups about their bonds, with no energies: 1 s on 4 vCPUs (AMD EPYC).", "relaxations with a learned potential, and not DFT, 2 runs (71 atoms): 30 to 67 s each on one shared H100.", "checks of the proposed structures with the learned potential PET-MAD and D3(BJ) (71 atoms): 136 s on 8 vCPUs (AMD EPYC).", "r²SCAN+rVV10 relaxation in our DFT code, with the learned potential PET-MAD choosing the steps, 6 runs (64 to 71 atoms): 225 to 3,009 s each on 16 vCPUs (AMD EPYC, AMD EPYC 9755, Intel Xeon).", "r²SCAN+rVV10 single point in our DFT code, with a search for lower electronic states (64 atoms): 1,790 s on 16 vCPUs (AMD EPYC).", "r²SCAN+rVV10 relaxation of a molecule in our DFT code, with the learned potential PET-MAD choosing the steps (7 atoms): 20 s on 8 vCPUs (AMD EPYC).", "r²SCAN+rVV10 single point of a molecule in our DFT code, with a search for lower electronic states (7 atoms): 27 s on 8 vCPUs (AMD EPYC).", "r²SCAN+rVV10 search for saddles and their ends in our DFT code, with the learned potential PET-MAD choosing the steps (71 atoms): 38,680 s on 16 vCPUs (AMD EPYC).", "a run of our DFT code that needed more memory, 9 runs (71 atoms): 1,017 to 1,833 s each on 16 vCPUs (AMD EPYC, Intel Xeon).", "r²SCAN+rVV10 single point in our DFT code, with a search for lower electronic states, 21 runs (71 atoms): 850 to 4,513 s each on 32 vCPUs (AMD EPYC, AMD EPYC 9755, Intel Xeon).", "r²SCAN+rVV10 search for saddles and their ends in our DFT code, with the learned potential PET-MAD choosing the steps (71 atoms): 9,038 s on 32 vCPUs (AMD EPYC).", "r²SCAN+rVV10 relaxation in our DFT code, with the learned potential PET-MAD choosing the steps, 10 runs (71 atoms): 1,534 to 16,210 s each on 32 vCPUs (AMD EPYC, AMD EPYC 9755, Intel Xeon).", "search for the lowest product with the learned potential PET-MAD and D3(BJ) (71 atoms): 371 s on 16 vCPUs (AMD EPYC).", "rev-vdW-DF2 single point in our DFT code, with a search for lower electronic states, 2 runs (71 atoms): 814 to 1,081 s each on 32 vCPUs (AMD EPYC, AMD EPYC 9755).", "RPBE single point in our DFT code, with a search for lower electronic states, 2 runs (71 atoms): 533 to 969 s each on 32 vCPUs (AMD EPYC, AMD EPYC 9755).", "rev-vdW-DF2 single point of a molecule in our DFT code, with a search for lower electronic states (7 atoms): 30 s on 8 vCPUs (AMD EPYC).", "RPBE single point of a molecule in our DFT code, with a search for lower electronic states (7 atoms): 18 s on 8 vCPUs (AMD EPYC).", "rev-vdW-DF2 single point in our DFT code, with a search for lower electronic states (64 atoms): 2,337 s on 16 vCPUs (Intel Xeon).", "RPBE single point in our DFT code, with a search for lower electronic states (64 atoms): 893 s on 16 vCPUs (AMD EPYC).", "rev-vdW-DF2 single points on 3 structures in our DFT code, with a search for lower electronic states (71 atoms): 1,397 s on 32 vCPUs (AMD EPYC).", "RPBE single points on 3 structures in our DFT code, with a search for lower electronic states (71 atoms): 2,186 s on 32 vCPUs (AMD EPYC 9755).", "r²SCAN+rVV10 force constants by finite differences in our DFT code, 3 runs (71 atoms): 6,040 to 7,178 s each on 32 vCPUs (AMD EPYC, Intel Xeon).", "r²SCAN+rVV10 force constants by finite differences in our DFT code (7 atoms): 226 s on 8 vCPUs (AMD EPYC).", "r²SCAN+rVV10 force constants by finite differences in our DFT code, 2 runs (64 to 71 atoms): 547 to 13,667 s each on 16 vCPUs (Intel Xeon)."]}